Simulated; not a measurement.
{"formula": "NbFe4Ru", "space_group": "F-43m", "property": "surface energy and work function", "of": {"face": "(1 1 0)", "terminations": ["half a plane of Fe, with NbFe2Ru at 1.20 Å beneath it as cut", "half a plane of Fe, with NbFe2Ru at 1.20 Å beneath it as cut"]}, "method": {"name": "r²SCAN on a slab", "program": "dft", "known_error": "In our r²SCAN tests on four faces of Fe and Ni, work functions were 0.25 to 1.0 eV too low, and Fe's mean surface energy matched measurement; other magnets' are untested."}, "notes": ["The slab was started in the crystal's magnetic order, and no other was tried at the face.", "The surface stress is rough: in our test on one face of a metal, it went from 0.8 to 1.9 N/m with the mesh and the thickness.", "The moments are sizes, for each element's outermost atoms, however deep those lie. Each is within a sphere whose radius is about 0.4 of its atom's shortest bond, so a change in that bond at the face changes the value by that alone.", "The cut leaves half of one plane on each side, and a face that ends in a whole plane can have very different values.", "The cut breaks 21.3 Fe–Ru (2.82 Å), 21.3 Nb–Fe (2.82 Å), 18.3 Fe–Fe (2.40 to 2.41 Å) and 6.1 Nb–Ru (2.95 Å) bonds per nm², for the two new faces together.", "The slab's two sides end in the same planes, but their atoms may lie differently, so its energy and stress are their means, and any pair of numbers has one for each.", "The slab is bare and stoichiometric. A learned potential (PET-OMat) chose its cut and starting positions, from which r²SCAN relaxed it, with its middle held. A reconstruction may have been missed, and no other thickness was tried.", "The remaining notes are on the crystal's structure and ground state.", "r²SCAN puts the magnetic metals Cr, Fe and Co too low in energy beside many of their compounds, so one that has been made can seem unstable, most of all where that element is among its competing phases.", "r²SCAN can give a metal moments that are too large, or that the real one lacks, and can choose the wrong order."], "caution": "The crystal's structure or ground state is in some doubt; see the notes after the results.", "structure": {"cell": {"a": 6.812}, "sites": [["Nb", "4a", 0, 0, 0], ["Fe", "16e", 0.6248, 0.6248, 0.6248], ["Ru", "4c", 0.25, 0.25, 0.25]], "relaxed_in": "r²SCAN", "starting_structure": "a calculated one from the Alexandria database", "slab": {"atoms": 60, "thickness_A": 12.0, "surface_cell": {"a": 4.82, "b": 13.62, "gamma": 90.0}}}, "values": {"mean_surface_energy_J_per_m2": 2.58, "work_function_eV": [4.07, 4.03], "mean_tensile_surface_stress_averaged_over_directions_N_per_m": 2.4, "outer_atoms_move_out_from_slab_middle_A": [{"Fe": -0.07}, {"Fe": -0.1}], "moment_within_spheres_of_topmost_atoms_μB": [{"Fe": 3.1, "Nb": 0.82, "Ru": 1.02}, {"Fe": 3.05, "Nb": 0.82, "Ru": 1.09}], "their_moment_within_spheres_in_the_crystal_μB": [{"Fe": 2.73, "Nb": 0.56, "Ru": 1.41}, {"Fe": 2.73, "Nb": 0.56, "Ru": 1.41}]}, "ground_state": {"method": "r²SCAN", "program": "dft", "energy_above_hull_meV_per_atom": 70, "magnetic_order": "ferrimagnetic"}, "notes_on_the_results": {"notes": ["Another cut of this face gives 2.54 J/m², as the mean of its two sides.", "Another cut of this face gives 2.58 J/m².", "The remaining notes are on the crystal's structure and ground state.", "The ground state leaves out spin–orbit coupling, which is strong on Ru, and can change or remove the moments, and with them the order and any gap."]}, "run_times": {"this_property": ["The learned potential PET-OMat, first guess at the structure, which DFT may not use (6 atoms): 10 s on 4 vCPUs (Intel Xeon).", "The learned potential PET-OMat, screening and relaxations of candidate slabs, 3 runs (at most 96 atoms): from 31 s (1 face) to 2.4 min (7 faces) on 16 vCPUs, summing to 3.6 min.", "r²SCAN relaxation in a fixed cell, 8 runs (spin-polarised, cell with vacuum): from 35 s (18 atoms, 64 k-points, 4 steps) to 6.9 min (60 atoms, 24 k-points, 5 steps) on 16 vCPUs (Intel Xeon), summing to 27 min.", "r²SCAN single point, 12 runs (spin-polarised): from 73 s (18 atoms, 144 k-points, cell with vacuum) to 13 min (60 atoms, 49 k-points, cell with vacuum) on 16 vCPUs, summing to 50 min.", "r²SCAN single point, 2 runs (6 atoms, spin-polarised): 3.8 min (2,448 k-points) and 4.4 min (2,880 k-points) on 4 vCPUs (Intel Xeon).", "Together these used 22 vCPU-hours.", "These runs were for 8 cuts of its faces together."]}}